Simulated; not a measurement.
{"property": "adsorption energy", "adsorbate": "pyridine", "adsorbate_name": "pyridine", "adsorbate_formula": "C5H5N", "surface": "TiN(111), with a full layer of O in the places of the next N, and H on one O in three", "series": ["Adsorption of aromatic rings on TiN(111), with a full layer of O in the places of the next N, and H on one O in three, changing the ring", "Adsorption of pyridine on the metals, nitrides and oxides that meet in selective deposition, changing the surface", "Adsorption of pyridine on TiN(111), changing how the surface is ended"], "definition": "The energy of the slab with one adsorbate, less those of the relaxed clean slab and the free adsorbate, so that a negative one means binding. It has no zero-point, thermal or spin–orbit term.", "method": "Plane-wave PAW DFT, with a dipole correction and Gaussian smearing of 0.2 eV, extrapolated to none. r²SCAN+rVV10 relaxed the slabs at a cutoff of 570 eV with a shifted 2×2 mesh, and their energies are single points with a shifted 3×3 mesh. rev-vdW-DF2 and vdW-DF2 each relaxed the lowest structure and its references again, with no search of its own (so a looser form may be lower in it) and with the slab scaled to its own lattice, at 510 eV (570 for vdW-DF2). The free adsorbate is in a box, at Γ with 0.01 eV of smearing, relaxed from a conformer that the learned potential OrbMol chose. The DFT code's cutoffs are the middle of a smooth edge, and its single points have its search for lower electronic states. The slab's runs have no spin.", "slab": "The slab was cut from the bulk crystal, with 7 atomic layers, of which 4 are Ti. The lowest 3 are held at the bulk's places. A held layer of O covers its back. Its cell has 48 Ti, 36 N, 24 O and 4 H, and one adsorbate on one side, which is 1.08 per nm².", "search": "The learned potential PET-MAD with D3 and another learned potential proposed poses from 240 starts and 64 further moves. DFT took a few steps in 10 trials, and went on to relax 4. The search was for the whole molecule, and didn't look for its reactions, whose products may lie much lower. Starts were put in contact, so a barrier may lie between the gas and a structure here.", "known_errors": "This sort of face wasn't checked against measurements. On others r²SCAN+rVV10 mostly bound small adsorbates too strongly, with mean errors of 23% for atoms, radicals and CO on bare metals, 31% for other molecules there and 41% on bare conducting compounds. Against the RPA on its own structures, on Cu, Ru, Mo and TiN, r²SCAN+rVV10 bound molecules more strongly by 0.42 eV on average (44%, in 38 cases), and atoms and radicals by 0.45 eV (12%, in 17). rev-vdW-DF2 did so by 21% and 13%. In 70 random cases, two searches that were at least as thorough as this one differed by over 0.05 eV in five (by up to 1.2 eV, or about 50%), and in a sixth only one of them found a minimum with the molecule whole. So a lower structure is missed in a few per cent or more. In 25 cases, 1.3 to 2 times the area moved the energy by 0.02 eV on average (1%), and 0.19 at most. On ten metallic faces two more held layers moved CO's and O's energies by 0.06 eV on average (2%), and by 0.13 at most.", "notes": ["The full, ordered layer is an idealised ending."], "adsorption_energy_eV": {"r²SCAN+rVV10": -0.82, "rev-vdW-DF2": -0.78, "vdW-DF2": -0.72}, "agreement": "The 3 functionals agree on the sign. They span 0.10 eV, or 12% of r²SCAN+rVV10's value.", "log10_of_the_desorption_rate_per_s": {"about": "Only an estimate, which takes the binding energy for the barrier. Its prefactor of 1e16 per second is assumed, and could be off by two or three powers of ten. Each 0.1 eV of error in the energy is about another, and r²SCAN+rVV10 mostly binds too strongly, so the true rate is probably higher, and may lie outside the range. A reaction may come first.", "150 °C": {"r²SCAN+rVV10": 6, "range_over_the_functionals": [6, 7]}, "300 °C": {"r²SCAN+rVV10": 9, "range_over_the_functionals": [9, 10]}}, "in_r²SCAN+rVV10": {"geometry": {"about": "A bond here is a distance within 0.4 Å of the sum of two covalent radii, or 0.3 Å with H.", "binding": "No atom of it is within bonding distance of the surface. It accepts 1 hydrogen bond.", "hydrogen_bonds_ang": [{"surface O–H···N": 1.63}], "height_of_its_lowest_N_over_the_outermost_O_ang": 2.4, "largest_move_in_the_slab_but_for_H_ang": {"Ti": 0.03}, "shortest_distance_to_its_periodic_images_ang": 6.08}, "parts_of_the_energy_eV": {"straining_the_slab": 0.12, "straining_the_adsorbate": 0.01, "between_its_periodic_images_without_the_slab": 0.0, "joining_the_two_in_those_shapes": -0.95}, "rVV10's_term_within_the_whole_eV": -0.34, "bader_charges_e": {"net_on_the_adsorbate's_atoms": 0.07, "at_its_closest_bonds_before_and_after": {"surface H (which had bonds to 1 O)": [0.61, 0.64], "adsorbate N (which had bonds to 2 C)": [-1.24, -1.29]}}, "dipole_of_the_free_adsorbate_debye": 2.27, "work_function_clean_and_covered_eV": [3.53, 2.9], "d_band_centre_of_the_clean_site_from_the_fermi_level_eV": {"Ti": 0.76}, "structure": {"about": "In Å, from the slab's nearest atom, with z along the outward normal.", "cell_ang": [[10.347, 0.0, 0.0], [-5.174, 8.961, 0.0], [0.0, 0.0, 31.0]], "adsorbate": ["C -3.05 -1.41 2.64", "C -1.98 -2.23 2.31", "C -0.89 -1.68 1.66", "N -0.82 -0.38 1.35", "C -1.84 0.41 1.68", "C -2.98 -0.06 2.33", "H -3.93 -1.82 3.14", "H -1.99 -3.29 2.55", "H -0.06 -2.29 1.33", "H -1.76 1.45 1.38", "H -3.79 0.62 2.57"], "nearest_atoms_of_the_slab": ["H 0.00 0.00 0.00", "O 0.21 -2.88 -1.08", "O -2.37 1.59 -1.08", "O 0.21 0.10 -0.99", "H -2.40 -4.37 -0.01", "H -4.94 0.07 -0.01", "O -2.37 -1.39 -1.09", "H -2.37 4.59 -0.01", "O 0.21 3.09 -1.08", "Ti -1.57 0.10 -2.12", "O -2.38 -4.38 -0.97", "Ti 1.11 -1.44 -2.10", "Ti -1.47 -2.81 -2.11", "O -4.96 0.10 -0.97", "Ti -1.47 3.02 -2.11", "O 2.80 -1.40 -1.08"]}}, "as_the_other_functionals_relaxed_it": {"rev-vdW-DF2": {"lattice_longer_by_percent": 0.1, "distance_from_its_N_to_Ti_ang": 3.61}, "vdW-DF2": {"lattice_longer_by_percent": 2.5, "distance_from_its_N_to_Ti_ang": 3.74}}, "orbital_levels_from_the_vacuum_eV": {"about": "An empty level within 1.2 eV of the vacuum is left out.", "r²SCAN+rVV10": {"free_adsorbate": {"highest_filled": -6.22, "lowest_empty": -1.66}}}, "runs_below": "They are those on the slab with its adsorbate, and any that ran out of memory. The references' had like inputs, and are left out with their warnings. The first steps were stopped after six on purpose, which the DFT code can call a failure.", "run_times": ["relaxations with a learned potential, and not DFT (123 atoms): 47 s on one shared H100.", "search for poses with the learned potential PET-MAD-S 1.6.0 and D3 (123 atoms): 1,533 s on 16 vCPUs (AMD EPYC).", "r²SCAN+rVV10 first steps from several poses in the DFT code, 3 runs (123 atoms): 343 to 950 s each on 8 vCPUs (AMD EPYC).", "r²SCAN+rVV10 relaxation, 4 runs (123 atoms): 526 to 834 s each on 8 vCPUs (AMD EPYC).", "run in the DFT code that needed more memory, 2 runs: 390 to 444 s each on 8 vCPUs (AMD EPYC).", "r²SCAN+rVV10 single point (123 atoms): 281 s on 16 vCPUs (AMD EPYC).", "r²SCAN+rVV10 single point, 3 runs (123 atoms): 368 to 691 s each on 8 vCPUs (AMD EPYC, Intel Xeon).", "rev-vdW-DF2 relaxation (123 atoms): 692 s on 8 vCPUs (AMD EPYC).", "rev-vdW-DF2 single point (123 atoms): 109 s on 8 vCPUs (AMD EPYC).", "vdW-DF2 relaxation (123 atoms): 1,358 s on 8 vCPUs (Intel Xeon).", "vdW-DF2 single point (123 atoms): 72 s on 16 vCPUs (AMD EPYC)."]}